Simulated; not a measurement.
{"formula": "K3Y3MnS8", "space_group": "R-3m", "property": "magnetic ground state among collinear orders", "method": {"name": "r²SCAN+rVV10", "program": "dft", "known_error": "On insulators without a U in our tests, it told rightly whether a magnet has a net moment or is an antiferromagnet in 124 of 135, missed measured ordered moments by 0.4 μB on average, and gave an order to 9 of 22 that really have none. Its competing phases and elements may have used any of our builds. Put on one zero, their energies agreed within 0.13 meV per atom in nine of ten, but about one magnetic run in fifty ended in another state."}, "notes": ["The moments are spins alone, and a site's is that within a sphere whose radius is about 0.4 of its atom's shortest bond.", "A label such as S2 counts that element's sites, in the structure's order.", "Without a U, the gap in r²SCAN+rVV10 of a compound with moments on an open d shell can be several times too narrow.", "The nearest spins form triangles, whose three spins can't all be opposed. So a non-collinear order, which this search leaves out, may be lower."], "caution": "Some of these results are doubtful; see the notes after them.", "structure": {"cell": {"a": 7.789, "c": 22.153}, "sites": [["K", "9d", 0.5, 0, 0.5], ["Y", "9e", 0.5, 0, 0], ["Mn", "3a", 0, 0, 0], ["S", "6c", 0, 0, 0.2649], ["S", "18h", 0.1497, 0.8503, 0.0624]], "relaxed_in": "r²SCAN+rVV10", "starting_structure": "a calculated one from the Alexandria database"}, "values": {"magnetic_order": "antiferromagnetic", "kind_of_order_is_decided_in_this_method": true, "net_moment_μB_per_formula_unit": 0.0, "site_moments_μB": {"Mn": [3.24, -3.24], "S2": [0.05, -0.05]}, "list_of_orders": [{"order": "the ground state's order (spins opposed in 2/3 of the Mn–Mn pairs at 7.79 Å and 2/3 at 8.65 Å)", "energy_meV_per_magnetic_atom": -2.9}, {"order": "spins opposed in 2/3 of the Mn–Mn pairs at 7.79 Å and 1/3 at 8.65 Å", "energy_meV_per_magnetic_atom": -2.9}, {"order": "spins opposed in none of the Mn–Mn pairs at 7.79 Å and all at 8.65 Å", "energy_meV_per_magnetic_atom": -0.3}, {"order": "parallel spins", "energy_meV_per_magnetic_atom": 0}]}, "ground_state": {"method": "r²SCAN+rVV10", "program": "dft", "energy_above_hull_meV_per_atom": 82}, "notes_on_the_results": {"notes": ["By their coarse meshes of k-points, the list's energies can be several meV off.", "Spins are opposed in 2/3 of the Mn–Mn pairs at 7.79 Å and in 2/3 at 8.65 Å. The spins form alternating (012) layers, 5.8 Å apart. With its spins parallel, the net moment is 3.00 μB per formula unit, which counts the spin outside the spheres too.", "This is the lowest state found from four collinear starts. The list's distances and energies, per Mn, are from rougher runs with fewer k-points, on the structure relaxed from parallel spins. With the full k-points, and relaxed only where that promised a gain, this state lies 2.8 meV per Mn below parallel spins. Relaxing this order promised next to no gain, so its structure is the one to which the parallel start relaxed."]}}